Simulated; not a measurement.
{"formula": "VCr3", "space_group": "Immm", "property": "magnetic moments under pressure", "method": {"name": "r²SCAN, from cells of slightly less and more volume with the shape and atoms relaxed, at 0 K", "program": "dft", "known_error": "In our tests of r²SCAN on three strongly magnetic metals, the net moment's fall with pressure was within 12% of the measured one in two of them, but three times too small in YFe₂, and in 29 crystals whose d ln m/d ln V was 1 or more, another meta-GGA found no magnetic order in half, and typically differed by a factor of two in the rest."}, "notes": ["r²SCAN can give V, Cr or Mn moments that are too large, or that the real metal lacks, and may then make it far too soft. In one test, on ten metals in which a third or more of the atoms were of those elements and had at least 1 μB, three bulk moduli were 24 to 43% below the measured ones, and the rest within 18%.", "The remaining notes are on the crystal's structure and ground state.", "r²SCAN puts the magnetic metals Cr, Fe and Co too low in energy beside many of their compounds, so one that has been made can seem unstable, most of all where that element is among its competing phases.", "r²SCAN can give a metal moments that are too large, or that the real one lacks, and can choose the wrong order."], "structure": {"cell": {"a": 2.922, "b": 4.181, "c": 8.451}, "sites": [["V", "2a", 0, 0, 0], ["Cr", "2c", 0.5, 0.5, 0], ["Cr", "4j", 0.5, 0, 0.2515]], "relaxed_in": "r²SCAN", "starting_structure": "a calculated one from the Open Quantum Materials Database"}, "values": {"log_moment_slope_with_log_volume": 2.24, "hydrostatic_bulk_modulus_GPa": 113}, "ground_state": {"method": "r²SCAN", "program": "dft", "energy_above_hull_meV_per_atom": 31, "magnetic_order": "antiferromagnetic"}, "notes_on_the_results": {"notes": ["With 2% less and more volume (steps of 0.02 in ln V), and the shape and atoms relaxed, in the same magnetic order, the pressure changes by +2.35 and −2.16 GPa, which is a bulk modulus of 113 GPa. Each 1% of volume changes a by 0.28%, b by 0.36% and c by 0.36%.", "The integral of the spin density's size, which is 2.20 μB per atom, changes by −4.62% when squeezed and by +4.33% when stretched, so d ln m/d ln V is 2.24."]}, "run_times": {"this_property": ["r²SCAN relaxation in a fixed cell, 8 runs (8 atoms, 864 k-points, spin-polarised): from 12 s to 22 s (both of those: 3 steps) on 16 vCPUs (AMD EPYC), summing to 2.1 min."]}}